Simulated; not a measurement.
{"formula": "CaFeCoAs2", "space_group": "I-4m2", "property": "magnetic ground state among collinear orders", "method": {"name": "r²SCAN", "program": "dft", "known_error": "On metals of V to Ni other than oxides and halides in our tests, it told rightly whether a magnet has a net moment or is an antiferromagnet in 82 of 96, made strong magnets' net moments 14% too large on average, and gave moments to 13 of 22 that have no magnetic order. Its competing phases and elements may have used any of our builds. Put on one zero, their energies agreed within 0.13 meV per atom in nine of ten, but about one magnetic run in fifty ended in another state."}, "notes": ["The moments are spins alone, and a site's is that within a sphere whose radius is about 0.4 of its atom's shortest bond.", "r²SCAN puts the magnetic metals Cr, Fe and Co too low in energy beside many of their compounds, so one that has been made can seem unstable, most of all where that element is among its competing phases.", "Plain r²SCAN's moments in the antiferromagnetic metals that we tested were about right where the measured ones are large, but 1 to 2 μB too high where those are about 2 μB or less. Plain r²SCAN also gives moments, small or large, to many metals that have no magnetic order."], "caution": "Some of these results are doubtful; see the notes after them.", "structure": {"cell": {"a": 3.948, "c": 11.302}, "sites": [["Ca", "2a", 0, 0, 0], ["Fe", "2c", 0, 0.5, 0.25], ["Co", "2d", 0, 0.5, 0.75], ["As", "4e", 0, 0, 0.3643]], "relaxed_in": "r²SCAN", "starting_structure": "a calculated one from the Alexandria database"}, "values": {"magnetic_order": "antiferromagnetic", "kind_of_order_is_decided_in_this_method": true, "net_moment_μB_per_formula_unit": 0.0, "site_moments_μB": {"Fe": [2.48, -2.48], "Co": [1.42, -1.42]}, "list_of_orders": [{"order": "the ground state's order (spins opposed in half of the Co–Fe pairs at 2.77 Å, all of the Fe–Fe pairs at 3.92 Å, all of the Co–Co pairs at 3.92 Å and all of the Co–Fe pairs at 5.61 Å)", "energy_meV_per_magnetic_atom": -90}, {"order": "spins opposed in half of the Co–Fe pairs at 2.77 Å, all of the Fe–Fe pairs at 3.92 Å, all of the Co–Co pairs at 3.92 Å and half of the Co–Fe pairs at 5.61 Å", "energy_meV_per_magnetic_atom": -84}, {"order": "spins opposed in half of the Co–Fe pairs at 2.77 Å, all of the Fe–Fe pairs at 3.92 Å, all of the Co–Co pairs at 3.92 Å and none of the Co–Fe pairs at 5.61 Å", "energy_meV_per_magnetic_atom": -82}, {"order": "Co opposed to Fe (spins opposed in all of the Co–Fe pairs at 2.77 Å, none of the Fe–Fe pairs at 3.92 Å, none of the Co–Co pairs at 3.92 Å and all of the Co–Fe pairs at 5.61 Å)", "energy_meV_per_magnetic_atom": 0}]}, "ground_state": {"method": "r²SCAN", "program": "dft", "energy_above_hull_meV_per_atom": 98}, "notes_on_the_results": {"notes": ["By their coarse meshes of k-points, the list's energies can be several meV off.", "Spins are opposed in half of the Co–Fe pairs at 2.79 Å and in all of the Co–Co pairs at 3.95 Å.", "This is the lowest state found from 16 collinear starts. The list's distances and energies, per Fe or Co atom, are from rougher runs with fewer k-points, on the structure relaxed from parallel spins. With the two compared states relaxed and with the full k-points, this state lies 95 meV per Fe or Co atom below the state that parallel spins led to. Some spins of a parallel start turned over by themselves, so there is no relaxed parallel state to compare with. The list leaves out further states, from −59 up."]}}